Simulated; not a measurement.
{"formula": "NaTbSe2", "space_group": "R-3m", "property": "infrared spectrum", "method": {"name": "r²SCAN+rVV10, from the harmonic vibrations at Γ and the Born charges, with the response to a field in r²SCAN", "program": "our DFT code", "known_error": "In our tests of r²SCAN on 200 measured infrared and Raman lines of 41 crystals, half of the frequencies were within 1.6% and nine in ten within 7%, soft ones worst, but no intensity was compared with a measurement; none of those tests used our PAW files with 4f in the core."}, "notes": ["By symmetry, the optical modes are A1g + Eg, seen in Raman spectra alone; and 2A2u + 2Eu, seen in infrared spectra alone.", "Only a few kinds of bond are examined in naming a mode's motion, so it may also stretch others.", "The lines are at their harmonic, transverse frequencies. Stability away from Γ wasn't calculated. Intensities are areas, averaged over directions and for a mole of the formula as it's written. A relative one has the largest as 100, and is null where symmetry forbids the line. Brackets give the direction of the field that is absorbed. Only the main shares of the kinetic energy are given.", "The remaining notes are on the crystal's structure and ground state.", "Tb is calculated as trivalent, with its 4f electrons held in the core, so their moment and levels are left out. Its PAW file is pslibrary's, regenerated with an added f projector that was set by agreement with VASP.", "The gap in r²SCAN+rVV10 is usually too narrow, but the 4f levels that are left out, above all Pr's and Tb's, can really lie inside a wide gap, and make the real one narrower still."], "structure": {"cell": {"a": 4.122, "c": 20.594}, "sites": [["Na", "3a", 0, 0, 0], ["Tb", "3b", 0, 0, 0.5], ["Se", "6c", 0, 0, 0.2446]], "relaxed_in": "r²SCAN+rVV10", "starting_structure": "a calculated one from the Materials Project"}, "values": {"infrared_active_lines": 4, "strongest_line_cm-1": 147, "its_intensity_km_per_mol": 522, "total_intensity_km_per_mol": 908, "highest_polar_longitudinal_frequency_cm-1": 224, "lines": [{"frequency_cm-1": 112, "symmetry": "Eu (⊥ c)", "relative_intensity": 32, "raman_active": false, "kinetic_energy": "Tb 45%, Na 35%, Se 20%", "motion": "stretches Tb–Se"}, {"frequency_cm-1": 134, "symmetry": "Eg", "relative_intensity": null, "raman_active": true, "kinetic_energy": "Se 100%"}, {"frequency_cm-1": 147, "symmetry": "Eu (⊥ c)", "relative_intensity": 100, "raman_active": false, "kinetic_energy": "Na 58%, Se 33%", "motion": "stretches Na–Se"}, {"frequency_cm-1": 161, "symmetry": "A2u (∥ c)", "relative_intensity": 42, "raman_active": false, "kinetic_energy": "Na 47%, Se 39%", "motion": "stretches Na–Se"}, {"frequency_cm-1": 169, "symmetry": "A1g", "relative_intensity": null, "raman_active": true, "kinetic_energy": "Se 100%"}, {"frequency_cm-1": 192, "symmetry": "A2u (∥ c)", "relative_intensity": 0, "raman_active": false, "kinetic_energy": "Na 46%, Tb 40%"}]}, "ground_state": {"method": "r²SCAN+rVV10", "program": "our DFT code", "energy_above_hull_meV_per_atom": 0, "magnetic_order_without_4f_moments": "none"}, "notes_on_the_results": {"notes": ["The Born charges, as means over directions and each element's atoms, are 1.27 for Na, 3.55 for Tb and −2.41 for Se. A line's dipole needn't follow from the mean Born charges, since their principal values run from 1.07 to 1.65 for Na, from 2.00 to 4.32 for Tb and from −2.70 to −1.82 for Se."]}, "run_times": {"this_property": ["Our DFT code, r²SCAN+rVV10 finite-difference Γ-point phonons with their ground state (4 atoms, 108 k-points): 12 min on 4 vCPUs (Intel Xeon).", "Our DFT code, r²SCAN DFPT permittivity and Born charges with their ground state (4 atoms, 108 k-points, 864-point k-mesh for the field's response in a reduced basis, 1,176-point k-mesh for the sum of the electric susceptibility): 4.0 min on 4 vCPUs (AMD EPYC).", "Together these used 64 vCPU-minutes."]}}